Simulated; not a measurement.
{"formula": "DyFeO3", "space_group": "Pnma", "property": "refractive index and optical absorption", "method": {"name": "r²SCAN+U by independent particles, moved to HSE06's gap, without excitons, local fields, phonons or spin–orbit coupling", "program": "our DFT code", "known_error": "We have no test on magnets or with 4f electrons held in the core, and in our tests on 54 other crystals with direct gaps over 1.2 eV, it missed the refractive index measured below the gap by 3% on average."}, "notes": ["In a magnet one shift for all transitions is crude, and those within an ion's own shell, which colour many such crystals, are missing. The 4f electrons of Dy are held in the core, so every transition from or to them is missing, and the real crystal can absorb light below these onsets.", "The onsets share the error of HSE06's gap. In our tests on 44 magnetic insulators of 3d metals, HSE06 missed the measured gap, mostly an edge of absorption, by 0.7 eV on average, and was usually too wide.", "Coordinates of k are in the reciprocal axes of the conventional cell.", "The remaining notes are on the crystal's structure and ground state.", "Dy is calculated as trivalent, with its 4f electrons held in the core, so their moment and levels are left out. Its PAW file is pslibrary's, regenerated with an added f projector that was set by agreement with VASP.", "In our tests on oxides, the gap in r²SCAN with a U missed measured ones by 0.5 eV on average, and was about as often too wide as too narrow.", "r²SCAN+U can choose the wrong magnetic order, or give one to a crystal that really has none."], "structure": {"cell": {"a": 5.599, "b": 7.617, "c": 5.272}, "sites": [["Dy", "4c", 0.0696, 0.25, 0.4803], ["Fe", "4a", 0, 0, 0], ["O", "4c", 0.4597, 0.25, 0.6132], ["O", "8d", 0.1956, 0.5581, 0.6928]], "relaxed_in": "r²SCAN+U (U = 2.5 eV on Fe)", "starting_structure": "a measured one from the Crystallography Open Database"}, "values": {"refractive_index_at_long_wavelengths": 2.18, "electronic_permittivity": 4.74, "refractive_index_at_589_nm": 2.26, "refractive_index_at_589_nm_by_polarisation": {"along a": 2.28, "along b": 2.23, "along c": 2.26}, "birefringence_at_long_wavelengths": 0.048, "birefringence_at_589_nm": 0.056, "abbe_number": 19, "onset_of_direct_absorption_at_1_per_μm_eV": 3.73, "onset_above_band_gap_eV": 0.09, "onset_of_direct_absorption_at_10_per_μm_eV": 3.95, "direct_absorption_at_589_nm_per_μm": 0, "efficiency_of_an_ideal_solar_cell_0.5_μm_thick_by_direct_absorption_percent": 0.5}, "measured": ["Measured: size of the birefringence 0.034 (orthorhombic perovskite, at 633 nm)."], "ground_state": {"method": "r²SCAN+U", "program": "our DFT code", "energy_above_hull_meV_per_atom": 0, "magnetic_order_without_4f_moments": "antiferromagnetic"}, "notes_on_the_results": {"notes": ["Every transition is moved up by 0.96 eV, which makes the least direct gap 3.65 eV, as in HSE06. That is also its band gap.", "The transition across r²SCAN+U's least direct gap, at the zone-boundary point k = (0, 0.5, 0.5), is weak: its Kane energy 2|p|²/m is 0.15 eV, as a mean over polarisations (0.00 along a, 0.42 along b and 0.03 along c). The first transition at that point whose mean Kane energy is 1 eV or more lies 1.29 eV higher.", "Some polarisation reaches 1 per μm at 3.68 eV, and at 3.87 eV all of them do, a spread of 0.19 eV. By axis, it is first reached at 3.73 eV along a, 3.68 eV along b and 3.87 eV along c.", "Up to 11 eV, the mean ε₂, smoothed, has peaks of 3.4 at 4.2 eV, 7.4 at 5.2 eV and 5.3 at 9.6 eV."]}, "run_times": {"this_property": ["Our DFT code, HSE06 single point with band energies (20 atoms, 32 k-points, bands at 1 k-point, spin-polarised): 2.6 min on 16 vCPUs (AMD EPYC).", "Our DFT code, r²SCAN+U single point with independent-particle optics, 2 runs (20 atoms, 180 k-points, spin-polarised): 51 s (1 k-point for the optics, 70 empty bands) and 15 min (93 empty bands) on 16 vCPUs (AMD EPYC).", "Together these used 4.9 vCPU-hours."]}}